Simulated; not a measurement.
{"series": "Wet etching by H₃PO₄, with 3 further water molecules: Si(OH)₃ bound to a bridging C", "what_changes": "the group that leaves", "about": "These values are gathered from the members' own records, and the series may have further members that aren't given here. A pair of members is compared in the methods that have both. The methods disagree on it if two put it in opposite orders, each by more than any stated margin, and it's otherwise too close to tell if one is within that margin. Signs are counted likewise. A percentage is null where the mean size is within the margin. Agreement between methods doesn't show that they're right.", "quantities": [{"quantity": "the free-energy barrier at 25 °C, in kJ/mol, as the largest rise from the separate reactants, their complex or an intermediate", "methods_and_checks": ["Each cluster is a free molecule, whose name gives the bond that breaks after a dash, or as atoms 1 and 2 of its SMILES, and one step's rate isn't a film's etch rate. The functionals' values are def2-TZVPD single points by PySCF 2.15.1, in SMD water unless another continuum is named, on B3LYP-D4's structures, which a learned potential proposed, and with B3LYP-D4's vibrations. Any CCSD(T) is Psi4 1.11's DLPNO, with MP2's correction to the basis limit and ωB97M-V's solvation. The separate reactants are the cluster alone, and the etchant with its waters, each at 1 mol/L but for water, which is pure. Every method's barrier is along the path whose top is the lowest found by ωB97M-V, though it may start from a minimum beside that path, and every method's highest free energy is on that same path, which needn't be the lowest by the other methods. These calculations missed their check against measurements. ωB97M-V's barriers are 13 kJ/mol (17%) off on average for molecules in water, and order 49 of 53 clearly different pairs rightly, but its differences are about as far off as the measured ones are large. Against films' etch rates it's 27 kJ/mol (30%) off for Si, Ge and their compounds, and 44 (54%) too low for metals' oxides. It orders only 24 of 35 clear pairs of films rightly, and wrongly makes nitride faster than silica in dilute HF, and Ge slower than Si in H₂O₂."], "members": [{"member": "Si(OH)₃–CH₃", "note": "Dissociative.", "ωB97M-V": 173.2, "PBE0-D3(BJ)": 158.8, "r²SCAN-D4": 148.5, "LC-ωPBE-D3(BJ)": 171.1, "ωB97M-V in C-PCM": 172.9}, {"member": "Si(OH)₃–CH₂SiH₃", "note": "Dissociative.", "ωB97M-V": 147.5, "PBE0-D3(BJ)": 136.6, "r²SCAN-D4": 127.8, "LC-ωPBE-D3(BJ)": 148.3, "ωB97M-V in C-PCM": 147.7}], "agreement": {"margin": 4.0, "all methods": {"on_each_member's_sign": {"agree": 2, "disagree": 0}, "on_each_pair's_order": {"agree": 1, "disagree": 0}}, "PBE0-D3(BJ) against ωB97M-V": {"on_each_member's_sign": {"agree": 2, "disagree": 0}, "on_each_pair's_order": {"agree": 1, "disagree": 0}, "mean_difference": -12.6, "mean_absolute_difference_as_percent_of_the_mean_size": 7.9, "mean_absolute_difference_in_changes_between_members_as_percent_of_their_mean_size": 13.6}, "r²SCAN-D4 against ωB97M-V": {"on_each_member's_sign": {"agree": 2, "disagree": 0}, "on_each_pair's_order": {"agree": 1, "disagree": 0}, "mean_difference": -22.2, "mean_absolute_difference_as_percent_of_the_mean_size": 13.8, "mean_absolute_difference_in_changes_between_members_as_percent_of_their_mean_size": 19.5}, "LC-ωPBE-D3(BJ) against ωB97M-V": {"on_each_member's_sign": {"agree": 2, "disagree": 0}, "on_each_pair's_order": {"agree": 1, "disagree": 0}, "mean_difference": -0.65, "mean_absolute_difference_as_percent_of_the_mean_size": 0.9, "mean_absolute_difference_in_changes_between_members_as_percent_of_their_mean_size": 11.3}, "ωB97M-V in C-PCM against ωB97M-V": {"on_each_member's_sign": {"agree": 2, "disagree": 0}, "on_each_pair's_order": {"agree": 1, "disagree": 0}, "mean_difference": -0.05, "mean_absolute_difference_as_percent_of_the_mean_size": 0.2, "mean_absolute_difference_in_changes_between_members_as_percent_of_their_mean_size": 1.9}}}, {"quantity": "the path's highest free energy above the separate reactants at 25 °C, in kJ/mol", "methods_and_checks": ["Each cluster is a free molecule, whose name gives the bond that breaks after a dash, or as atoms 1 and 2 of its SMILES, and one step's rate isn't a film's etch rate. The functionals' values are def2-TZVPD single points by PySCF 2.15.1, in SMD water unless another continuum is named, on B3LYP-D4's structures, which a learned potential proposed, and with B3LYP-D4's vibrations. Any CCSD(T) is Psi4 1.11's DLPNO, with MP2's correction to the basis limit and ωB97M-V's solvation. The separate reactants are the cluster alone, and the etchant with its waters, each at 1 mol/L but for water, which is pure. Every method's barrier is along the path whose top is the lowest found by ωB97M-V, though it may start from a minimum beside that path, and every method's highest free energy is on that same path, which needn't be the lowest by the other methods. These calculations missed their check against measurements. ωB97M-V's barriers are 13 kJ/mol (17%) off on average for molecules in water, and order 49 of 53 clearly different pairs rightly, but its differences are about as far off as the measured ones are large. Against films' etch rates it's 27 kJ/mol (30%) off for Si, Ge and their compounds, and 44 (54%) too low for metals' oxides. It orders only 24 of 35 clear pairs of films rightly, and wrongly makes nitride faster than silica in dilute HF, and Ge slower than Si in H₂O₂."], "members": [{"member": "Si(OH)₃–CH₃", "ωB97M-V": 173.2, "PBE0-D3(BJ)": 158.8, "r²SCAN-D4": 148.5, "LC-ωPBE-D3(BJ)": 171.1, "ωB97M-V in C-PCM": 172.9}, {"member": "Si(OH)₃–CH₂SiH₃", "ωB97M-V": 147.5, "PBE0-D3(BJ)": 136.6, "r²SCAN-D4": 127.8, "LC-ωPBE-D3(BJ)": 148.3, "ωB97M-V in C-PCM": 147.7}], "agreement": {"margin": 4.0, "all methods": {"on_each_member's_sign": {"agree": 2, "disagree": 0}, "on_each_pair's_order": {"agree": 1, "disagree": 0}}, "PBE0-D3(BJ) against ωB97M-V": {"on_each_member's_sign": {"agree": 2, "disagree": 0}, "on_each_pair's_order": {"agree": 1, "disagree": 0}, "mean_difference": -12.6, "mean_absolute_difference_as_percent_of_the_mean_size": 7.9, "mean_absolute_difference_in_changes_between_members_as_percent_of_their_mean_size": 13.6}, "r²SCAN-D4 against ωB97M-V": {"on_each_member's_sign": {"agree": 2, "disagree": 0}, "on_each_pair's_order": {"agree": 1, "disagree": 0}, "mean_difference": -22.2, "mean_absolute_difference_as_percent_of_the_mean_size": 13.8, "mean_absolute_difference_in_changes_between_members_as_percent_of_their_mean_size": 19.5}, "LC-ωPBE-D3(BJ) against ωB97M-V": {"on_each_member's_sign": {"agree": 2, "disagree": 0}, "on_each_pair's_order": {"agree": 1, "disagree": 0}, "mean_difference": -0.65, "mean_absolute_difference_as_percent_of_the_mean_size": 0.9, "mean_absolute_difference_in_changes_between_members_as_percent_of_their_mean_size": 11.3}, "ωB97M-V in C-PCM against ωB97M-V": {"on_each_member's_sign": {"agree": 2, "disagree": 0}, "on_each_pair's_order": {"agree": 1, "disagree": 0}, "mean_difference": -0.05, "mean_absolute_difference_as_percent_of_the_mean_size": 0.2, "mean_absolute_difference_in_changes_between_members_as_percent_of_their_mean_size": 1.9}}}, {"quantity": "the free energy of the whole reaction with the neutral reagent, between separate molecules with no explicit water at 25 °C, in kJ/mol", "methods_and_checks": ["Each cluster is a free molecule, whose name gives the bond that breaks after a dash, or as atoms 1 and 2 of its SMILES, and one step's rate isn't a film's etch rate. The functionals' values are def2-TZVPD single points by PySCF 2.15.1, in SMD water unless another continuum is named, on B3LYP-D4's structures, which a learned potential proposed, and with B3LYP-D4's vibrations. Any CCSD(T) is Psi4 1.11's DLPNO, with MP2's correction to the basis limit and ωB97M-V's solvation. The separate reactants are the cluster alone, and the etchant with its waters, each at 1 mol/L but for water, which is pure.", "Against eight measured equilibria, ωB97M-V's net reactions are 28 kJ/mol (109%) too favourable for the four in which HF replaces a borate's OH, and 6 (47%) off on average for the rest."], "members": [{"member": "Si(OH)₃–CH₃", "ωB97M-V": -91.8, "PBE0-D3(BJ)": -86.7, "r²SCAN-D4": -95.3, "LC-ωPBE-D3(BJ)": -88.9, "CCSD(T)": -94.4, "ωB97M-V in C-PCM": -102.0}, {"member": "Si(OH)₃–CH₂SiH₃", "ωB97M-V": -88.3, "PBE0-D3(BJ)": -83.2, "r²SCAN-D4": -92.0, "LC-ωPBE-D3(BJ)": -83.9, "CCSD(T)": -90.3, "ωB97M-V in C-PCM": -96.1}], "agreement": {"margin": 4.0, "all methods": {"on_each_member's_sign": {"agree": 2, "disagree": 0}, "on_each_pair's_order": {"agree": 0, "disagree": 0, "too_close_to_tell": 1}}, "PBE0-D3(BJ) against ωB97M-V": {"on_each_member's_sign": {"agree": 2, "disagree": 0}, "on_each_pair's_order": {"agree": 0, "disagree": 0, "too_close_to_tell": 1}, "mean_difference": 5.1, "mean_absolute_difference_as_percent_of_the_mean_size": 5.7, "mean_absolute_difference_in_changes_between_members_as_percent_of_their_mean_size": null}, "r²SCAN-D4 against ωB97M-V": {"on_each_member's_sign": {"agree": 2, "disagree": 0}, "on_each_pair's_order": {"agree": 0, "disagree": 0, "too_close_to_tell": 1}, "mean_difference": -3.6, "mean_absolute_difference_as_percent_of_the_mean_size": 4.0, "mean_absolute_difference_in_changes_between_members_as_percent_of_their_mean_size": null}, "LC-ωPBE-D3(BJ) against ωB97M-V": {"on_each_member's_sign": {"agree": 2, "disagree": 0}, "on_each_pair's_order": {"agree": 0, "disagree": 0, "too_close_to_tell": 1}, "mean_difference": 3.65, "mean_absolute_difference_as_percent_of_the_mean_size": 4.1, "mean_absolute_difference_in_changes_between_members_as_percent_of_their_mean_size": null}, "CCSD(T) against ωB97M-V": {"on_each_member's_sign": {"agree": 2, "disagree": 0}, "on_each_pair's_order": {"agree": 0, "disagree": 0, "too_close_to_tell": 1}, "mean_difference": -2.3, "mean_absolute_difference_as_percent_of_the_mean_size": 2.6, "mean_absolute_difference_in_changes_between_members_as_percent_of_their_mean_size": null}, "ωB97M-V in C-PCM against ωB97M-V": {"on_each_member's_sign": {"agree": 2, "disagree": 0}, "on_each_pair's_order": {"agree": 0, "disagree": 0, "too_close_to_tell": 1}, "mean_difference": -9.0, "mean_absolute_difference_as_percent_of_the_mean_size": 10.0, "mean_absolute_difference_in_changes_between_members_as_percent_of_their_mean_size": null}}}]}